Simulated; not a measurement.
{"material": "amorphous SiO₂/largely crystalline HfO₂ with an oxide layer of 75% Ta and 25% Pm", "family": "dipole layers between amorphous silica and largely crystalline hafnia", "design": {"dopant": "Pm", "codopant": "Ta", "share": 75}, "added_cations_1e14_per_cm2": {"Pm": 1.81, "Ta": 5.44}, "method": "Learned potentials made this structure. NEP89 quenched the two films, and PET-MAD relaxed them, and then, with every mass set to 25 u, melted the middle of the stack at 5000 K, held it at 3200 K for 4.5 ps, cooled it to 1400 K in 9 ps and then to 100 K, and relaxed it. r²SCAN in our DFT code at 500 eV (PAW, Γ point, dipole correction) then relaxed it for up to 12 steps, towards 0.12 eV/Å. Atoms tagged 0 stayed where the potentials put them, and those tagged 2 moved as one body. The undoped stacks' and crystalline oxides' values were calculated beforehand in our DFT code, with the same PAW files. A threshold shift is the vacuum step of a blank, which is the same stack with a layer of HfO₂, less this stack's. The learned potential is poor for open 4f shells, so it melted La in place of Pm, and only the DFT relaxation tells the two apart. There Pm is trivalent, with its 4f electrons held in the core, so their levels are left out of the gap.", "check_against_measurements": "This method missed its check: for six elements, differences between mean shifts were 0.32 V off, where 0.25 was allowed and predicting no change gives 0.44. That supports a large change's direction, and not its size. The other quantities are unchecked. No measured shift was compared for Pm.", "limits": "There is no silicon channel, gate metal or fixed charge, and the layer was put at the interface by hand. The potentials have no explicit long-range electrostatics. PET-MAD's energies favour large dipoles more than r²SCAN's do, so it probably exaggerates differences between layers. The slab's free faces can set its gap. The melt's height is fixed by an assumed volume for each oxide, which the added thickness mostly repeats.", "note": "This is one small glass. Its step scatters from glass to glass by 0.6 to 1.2 V, depending on the layer, so only the mean of many is a prediction. A state's shares are as our DFT code divides it among the atoms, and another division would give other shares.", "caution": "Some of these results are doubtful; see the notes after them.", "zero_of_the_shifts": "The blank only adds HfO₂ to HfO₂, which should shift nothing, yet its vacuum step lies 0.26 ± 0.05 V from that of the stack with no layer, for an unknown cause. So the zero of these shifts is unsure by about that much, and those from the blank were mostly more negative than the measured ones. This layer's mean shift is negative from the blank and positive from the stack with no layer, so the calculation doesn't show which way it moves a threshold.", "threshold_shift_of_all_cells_V": {"mean": -0.23, "standard_error": 0.068, "cells": 128, "mean_from_the_stack_with_no_layer": 0.035}, "r2SCAN": {"vacuum_step_hafnia_less_silica_eV": -1.717, "slab_gap_eV": 3.928, "highest_filled_state_shares": {"O": 0.95, "Si": 0.0, "Hf": 0.04, "Ta": 0.0, "Pm": 0.0}, "lowest_empty_state_shares": {"O": 0.34, "Si": 0.01, "Hf": 0.05, "Ta": 0.58, "Pm": 0.01}, "threshold_shift_V": 0.289, "largest_force_left_eV_per_angstrom": 0.12, "dopants": {"Pm": {"effective_coordination_number": 4.79, "oxygen_bond_angstrom": 2.312, "share_of_its_oxygens_on_Si": 0.5, "share_of_its_oxygens_on_Hf": 0.4}, "Ta": {"effective_coordination_number": 4.81, "oxygen_bond_angstrom": 1.927, "share_of_its_oxygens_on_Si": 0.33, "share_of_its_oxygens_on_Hf": 0.52}}, "Si_O_Si_bridges": 40, "oxygens_on_one_Si": 16, "O_O_bonds": 0}, "structure_from_the_learned_potentials": {"cell_angstrom": [10.5, 10.5, 30.0], "elements": "O Si Si Si O O O Si O O O Si Si O Si O Si Si Si O Si O O Si O O O Si Si O O O O O Si O O Si O O Si O O O O Si O O Si O O O O Si O Si O O O Si Si O O Si O O O O O O O O O O O O O O O Hf O O O Hf O O O Hf O O Hf O Hf O O O O Hf O O O Hf O O Hf O O Hf Hf Hf O O O Hf O Hf O O O O O Hf Hf Hf Hf O O O Hf Hf O O Hf O O O Hf Hf Hf O Hf O O O O Ta Ta Pm O O Ta O O O Ta Pm O O O O O O O O O Ta O O Ta O", "tags": "00111100000110111001000110100110001110100111110011010100111110001101111012212111111212121221211121122221122121122121221212122111122212221121222111111111111111111111111111", "positions_angstrom": [[3.377, 3.662, 6.043], [4.443, 4.417, 7.026], [7.139, 6.559, 9.194], [10.13, 2.549, 10.934], [6.888, 7.502, 12.252], [4.007, 4.428, 15.696], [4.053, 10.207, 8.491], [3.452, 9.07, 7.488], [10.32, 10.194, 5.856], [0.429, 7.787, 7.139], [9.6, 4.135, 7.354], [10.388, 7.817, 17.275], [4.717, 0.365, 9.85], [0.727, 4.237, 5.399], [2.342, 4.34, 15.67], [3.842, 1.726, 9.802], [0.626, 7.379, 11.624], [1.226, 7.245, 8.488], [0.24, 4.218, 8.473], [6.658, 0.856, 15.161], [5.361, 7.169, 6.971], [0.87, 9.965, 8.311], [9.397, 2.346, 5.365], [8.146, 8.153, 11.442], [0.542, 1.367, 10.244], [4.699, 8.564, 6.584], [5.249, 2.863, 13.675], [9.644, 3.925, 5.767], [10.428, 0.563, 8.986], [1.106, 5.824, 11.867], [8.979, 10.458, 9.421], [4.219, 6.012, 6.904], [7.773, 5.666, 7.998], [6.551, 6.678, 5.979], [1.725, 4.327, 11.923], [4.88, 3.62, 11.081], [10.034, 3.754, 9.843], [0.819, 9.331, 6.811], [4.592, 1.616, 16.3], [2.749, 7.837, 8.326], [1.814, 3.294, 6.245], [8.106, 7.67, 9.875], [1.453, 0.121, 14.926], [4.521, 9.686, 14.979], [3.065, 4.159, 12.874], [5.343, 0.177, 15.896], [6.019, 4.172, 6.634], [0.948, 5.666, 8.584], [7.901, 0.486, 10.52], [6.391, 0.679, 9.897], [9.992, 1.498, 7.733], [9.553, 7.585, 11.985], [1.41, 1.772, 5.835], [3.764, 3.302, 9.944], [2.364, 9.515, 6.36], [7.235, 5.285, 6.489], [4.399, 6.978, 11.554], [2.334, 3.883, 10.469], [0.846, 7.74, 10.043], [4.671, 3.979, 12.625], [5.842, 6.342, 11.74], [4.112, 3.984, 8.551], [5.928, 7.349, 8.499], [10.37, 1.303, 6.151], [6.55, 5.677, 10.421], [0.469, 3.242, 12.177], [1.483, 3.366, 7.843], [7.922, 9.769, 11.625], [4.383, 10.061, 11.177], [5.655, 5.232, 12.935], [10.235, 4.496, 18.972], [8.346, 4.826, 5.372], [8.772, 0.225, 16.982], [3.342, 5.252, 22.817], [10.341, 0.002, 22.814], [9.284, 2.248, 18.76], [6.841, 7.78, 22.627], [5.033, 6.495, 21.013], [3.45, 1.25, 19.063], [3.331, 7.948, 20.466], [5.114, 1.366, 20.988], [1.514, 1.35, 20.785], [7.168, 9.494, 19.542], [10.342, 3.778, 24.203], [1.566, 6.567, 20.877], [8.59, 2.485, 24.574], [0.941, 1.128, 17.609], [1.591, 1.115, 23.097], [1.346, 4.943, 14.534], [5.091, 7.737, 24.582], [3.342, 3.777, 24.2], [9.678, 9.131, 14.531], [5.093, 1.114, 23.097], [6.683, 4.202, 18.887], [8.783, 5.61, 16.923], [5.015, 9.06, 20.692], [3.34, 2.526, 22.613], [8.534, 0.355, 19.034], [6.985, 3.52, 16.287], [1.595, 4.925, 24.634], [3.341, 10.499, 22.811], [8.591, 6.37, 23.114], [1.591, 2.484, 24.568], [6.698, 1.452, 18.95], [10.151, 3.015, 20.494], [8.592, 10.181, 24.631], [10.342, 5.254, 22.821], [6.87, 2.762, 20.544], [10.34, 9.034, 24.209], [10.022, 5.195, 15.31], [3.478, 6.56, 18.919], [5.092, 2.484, 24.569], [10.334, 2.53, 22.616], [8.495, 3.875, 17.807], [5.092, 4.924, 24.632], [10.496, 7.955, 20.515], [10.332, 7.781, 22.628], [8.589, 7.738, 24.589], [7.239, 8.788, 15.151], [6.84, 2.528, 22.614], [10.166, 9.703, 19.459], [8.591, 1.118, 23.099], [6.753, 7.816, 20.464], [5.094, 6.366, 23.11], [6.843, 3.777, 24.202], [8.584, 1.286, 20.954], [3.315, 9.254, 18.778], [6.177, 6.776, 18.859], [5.169, 0.062, 19.303], [3.342, 9.033, 24.206], [6.844, 5.253, 22.819], [1.593, 10.18, 24.628], [1.722, 0.05, 19.198], [5.09, 10.18, 24.629], [1.589, 7.738, 24.581], [8.593, 4.926, 24.635], [1.635, 5.257, 19.049], [3.338, 2.688, 20.478], [6.842, 9.032, 24.208], [5.125, 3.917, 20.863], [1.592, 6.367, 23.111], [6.842, 10.5, 22.814], [3.339, 7.778, 22.626], [8.79, 8.078, 17.28], [5.507, 9.922, 17.327], [7.682, 7.103, 15.881], [5.096, 5.255, 19.441], [3.892, 8.741, 12.831], [5.975, 6.585, 16.174], [8.455, 6.087, 14.462], [0.579, 1.652, 15.887], [9.928, 3.329, 16.215], [3.569, 4.115, 18.929], [1.615, 3.856, 20.547], [8.397, 10.415, 15.237], [4.111, 7.895, 16.791], [0.913, 9.031, 16.903], [8.641, 1.858, 11.168], [1.363, 8.332, 12.765], [9.571, 1.275, 14.645], [1.712, 9.122, 20.744], [8.474, 3.921, 20.899], [2.695, 7.855, 14.979], [1.782, 4.996, 17.034], [0.206, 7.03, 15.847], [1.043, 8.788, 14.841], [8.641, 7.144, 20.848], [2.058, 2.727, 15.537], [5.376, 3.107, 15.534], [0.448, 7.111, 18.639]]}, "structure_after_r2SCAN": {"cell_angstrom": [10.5, 10.5, 30.0], "elements": "O Si Si Si O O O Si O O O Si Si O Si O Si Si Si O Si O O Si O O O Si Si O O O O O Si O O Si O O Si O O O O Si O O Si O O O O Si O Si O O O Si Si O O Si O O O O O O O O O O O O O O O Hf O O O Hf O O O Hf O O Hf O Hf O O O O Hf O O O Hf O O Hf O O Hf Hf Hf O O O Hf O Hf O O O O O Hf Hf Hf Hf O O O Hf Hf O O Hf O O O Hf Hf Hf O Hf O O O O Ta Ta Pm O O Ta O O O Ta Pm O O O O O O O O O Ta O O Ta O", "tags": "00111100000110111001000110100110001110100111110011010100111110001101111012212111111212121221211121122221122121122121221212122111122212221121222111111111111111111111111111", "positions_angstrom": [[3.377, 3.662, 6.043], [4.443, 4.417, 7.026], [7.134, 6.552, 9.185], [10.114, 2.524, 10.921], [6.874, 7.449, 12.221], [3.746, 3.964, 15.657], [4.053, 10.207, 8.491], [3.452, 9.07, 7.488], [10.32, 10.194, 5.856], [0.429, 7.787, 7.139], [9.6, 4.135, 7.354], [10.088, 7.436, 17.154], [4.706, 0.316, 9.876], [0.727, 4.237, 5.399], [2.098, 3.904, 15.494], [3.859, 1.694, 9.836], [0.561, 7.262, 11.566], [1.226, 7.245, 8.488], [0.24, 4.218, 8.473], [6.415, 0.47, 14.952], [5.361, 7.169, 6.971], [0.87, 9.965, 8.311], [9.397, 2.346, 5.365], [8.126, 8.101, 11.419], [0.543, 1.352, 10.243], [4.699, 8.564, 6.584], [5.152, 2.671, 13.511], [9.644, 3.925, 5.767], [10.428, 0.563, 8.986], [1.092, 5.745, 11.8], [8.984, 10.441, 9.431], [4.219, 6.012, 6.904], [7.773, 5.666, 7.998], [6.551, 6.678, 5.979], [1.713, 4.253, 11.935], [4.89, 3.64, 11.017], [10.026, 3.733, 9.834], [0.819, 9.331, 6.811], [4.276, 1.071, 15.995], [2.749, 7.837, 8.326], [1.814, 3.294, 6.245], [8.079, 7.698, 9.839], [1.299, -0.269, 14.964], [4.403, 9.158, 14.674], [3.087, 4.13, 12.844], [5.124, -0.312, 15.633], [6.019, 4.172, 6.634], [0.948, 5.666, 8.584], [7.909, 0.446, 10.539], [6.384, 0.596, 9.955], [9.992, 1.498, 7.733], [9.5, 7.429, 11.926], [1.41, 1.772, 5.835], [3.753, 3.273, 9.924], [2.364, 9.515, 6.36], [7.235, 5.285, 6.489], [4.397, 6.838, 11.53], [2.316, 3.805, 10.473], [0.829, 7.736, 10.034], [4.682, 3.924, 12.567], [5.862, 6.257, 11.735], [4.112, 3.984, 8.551], [5.928, 7.349, 8.499], [10.37, 1.303, 6.151], [6.59, 5.643, 10.406], [0.448, 3.18, 12.172], [1.483, 3.366, 7.843], [7.979, 9.725, 11.665], [4.33, 9.981, 11.171], [5.702, 5.129, 12.919], [9.867, 3.932, 18.775], [8.346, 4.826, 5.372], [8.604, -0.149, 16.633], [2.946, 4.551, 22.515], [9.945, -0.7, 22.512], [8.746, 1.733, 18.51], [6.445, 7.078, 22.325], [4.654, 5.816, 20.712], [3.079, 0.6, 18.757], [2.962, 7.318, 20.166], [4.72, 0.703, 20.701], [1.124, 0.698, 20.464], [6.789, 8.879, 19.266], [9.946, 3.077, 23.9], [1.192, 5.941, 20.607], [8.194, 1.783, 24.272], [0.578, 0.818, 17.502], [1.195, 0.414, 22.794], [1.203, 4.616, 14.333], [4.695, 7.036, 24.28], [2.946, 3.076, 23.897], [9.564, 8.771, 14.361], [4.697, 0.413, 22.794], [6.357, 3.667, 18.678], [8.529, 5.224, 16.714], [4.65, 8.4, 20.462], [2.944, 1.824, 22.311], [8.13, -0.236, 18.696], [6.69, 3.068, 16.129], [1.199, 4.223, 24.331], [2.945, 9.798, 22.509], [8.195, 5.669, 22.812], [1.195, 1.783, 24.265], [6.285, 0.831, 18.667], [9.781, 2.356, 20.225], [8.196, 9.48, 24.328], [9.946, 4.553, 22.519], [6.523, 2.139, 20.25], [9.944, 8.333, 23.907], [9.889, 4.811, 15.189], [3.093, 5.936, 18.611], [4.696, 1.782, 24.266], [9.938, 1.828, 22.313], [8.196, 3.466, 17.594], [4.696, 4.222, 24.33], [10.095, 7.375, 20.258], [9.936, 7.08, 22.326], [8.193, 7.037, 24.287], [7.118, 8.422, 14.878], [6.444, 1.826, 22.312], [9.738, 9.11, 19.219], [8.195, 0.416, 22.797], [6.368, 7.18, 20.15], [4.698, 5.665, 22.808], [6.447, 3.075, 23.9], [8.2, 0.62, 20.639], [3.063, 8.614, 18.471], [5.693, 6.218, 18.522], [4.8, -0.581, 19.066], [2.946, 8.331, 23.904], [6.448, 4.551, 22.517], [1.197, 9.478, 24.325], [1.369, -0.607, 18.798], [4.694, 9.478, 24.326], [1.193, 7.037, 24.279], [8.197, 4.224, 24.332], [1.264, 4.663, 18.848], [2.924, 2.013, 20.18], [6.446, 8.331, 23.906], [4.727, 3.246, 20.549], [1.196, 5.666, 22.808], [6.446, 9.798, 22.512], [2.943, 7.076, 22.323], [8.493, 7.705, 17.094], [5.251, 9.379, 17.043], [7.54, 6.72, 15.591], [4.685, 4.61, 19.149], [3.644, 8.553, 12.631], [5.832, 6.199, 15.819], [8.399, 5.693, 14.229], [0.274, 1.272, 15.735], [9.618, 2.922, 16.014], [3.151, 3.482, 18.649], [1.239, 3.221, 20.301], [8.208, 10.061, 14.885], [4.034, 7.369, 16.609], [0.639, 8.674, 16.946], [8.632, 1.827, 11.168], [1.292, 8.198, 12.723], [9.433, 0.91, 14.327], [1.358, 8.498, 20.379], [8.124, 3.265, 20.717], [2.493, 7.435, 14.973], [1.324, 4.487, 16.792], [-0.02, 6.717, 15.717], [0.905, 8.424, 14.793], [8.246, 6.512, 20.524], [1.759, 2.316, 15.299], [5.111, 2.623, 15.372], [0.078, 6.545, 18.425]]}, "notes_on_the_results": {"known_limit": "Where our DFT code holds a lanthanide's 4f shell in the core, it uses pslibrary's PAW files with an added f projector. That projector was set by agreement with VASP, so a repeat in VASP isn't wholly independent. "}, "run_times": ["melt and quench of 2 cells with the learned potential PET-MAD, 64 runs (170 atoms): 2,063 to 6,745 s each on 4 vCPUs (AMD EPYC, Intel Xeon).", "r²SCAN relaxation in our DFT code, 128 runs (170 atoms): 132 to 729 s each on 16 vCPUs (AMD EPYC, Intel Xeon).", "HSE06 single point in our DFT code, 4 runs (170 atoms): 686 to 1,830 s each on 16 vCPUs (AMD EPYC, Intel Xeon)."]}